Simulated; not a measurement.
{"formula": "NaYbMnO3", "space_group": "Cmcm", "property": "effective masses", "method": {"name": "r²SCAN+U without spin–orbit coupling or phonons, as the bare bands' conductivity masses, averaged over each edge's carriers at 300 K", "program": "The DFT code and BoltzTraP2 26.3.1"}, "notes": ["The layers lie in the ac plane.", "A carrier's mass is the harmonic mean over directions.", "The distance to the next band is the least at one k-point, among the states within 0.1 eV of the edge.", "The masses are averaged over magnetic domains.", "Spin–orbit coupling on its heavy atoms can change the masses markedly.", "The moments are held in their order, which a real crystal may have lost at 300 K. Another order, even of nearly the same energy, can halve or double a heavy mass.", "Values are capped at 50 mₑ. A heavier mass is only rough, and the interpolation's noise can make it far too light.", "These masses can depend strongly on the U, and with the same U two codes differed by a quarter in one of our tests. Real carriers in such a crystal may hop as small polarons, which are left out.", "The remaining notes are on the crystal's structure and ground state.", "r²SCAN binds trivalent Yb too weakly, by about 0.6 eV for each Yb atom beyond its usual error, and divalent YbCl₂ by 0.4, in our tests against measurement. It also puts Yb's filled 4f levels too high, which narrows the gap of a compound of divalent Yb or closes it.", "Beside the open 4f shell of trivalent Ce, Eu or Yb, the gap in r²SCAN+U usually opens at the 4f levels, and was 4 to 8 times too narrow in our tests on five oxides.", "r²SCAN+U can choose the wrong magnetic order, or give one to a crystal that really has none."], "caution": "Some of these results are doubtful; see the notes after them.", "structure": {"cell": {"a": 3.437, "b": 12.895, "c": 8.8}, "sites": [["Na", "4c", 0, 0.3522, 0.25], ["Yb", "4a", 0, 0, 0], ["Mn", "4c", 0, 0.6036, 0.25], ["O", "4c", 0, 0.9892, 0.25], ["O", "8f", 0, 0.3909, 0.5316]], "relaxed_in": "r²SCAN+U (U = 1.7 eV on Mn)", "starting_structure": "a calculated one from the Open Quantum Materials Database"}, "values": {"electron_mass_mₑ": 45, "electron_masses_by_direction_mₑ": {"along a": 36, "along c": 40, "along b": "over 50"}, "electron_mass_within_layers_mₑ": 38, "electron_density_of_states_mass_mₑ": 20, "effective_density_of_conduction_states_at_300_K_per_cm3": 2.3e+21, "distance_to_the_next_conduction_band_of_its_spin_eV": 0.0, "hole_mass_mₑ": 6.1, "hole_masses_by_direction_mₑ": {"along a": 4.9, "along b": 6.9, "along c": 7.3}, "hole_mass_within_layers_mₑ": 5.8, "hole_density_of_states_mass_mₑ": 7.7, "effective_density_of_valence_states_at_300_K_per_cm3": 5.4e+20, "distance_to_the_next_valence_band_of_its_spin_eV": 0.0}, "ground_state": {"method": "r²SCAN+U", "program": "dft", "energy_above_hull_meV_per_atom": 231, "magnetic_order": "antiferromagnetic"}, "notes_on_the_results": {"notes": ["Electrons: 35.7 mₑ along a, 40.3 along c and 74 along b, with a harmonic mean of 45.2. Within the layers the mass runs from 35.7 mₑ along a to 40.3 along c, with a harmonic mean of 37.9. Their density-of-states mass, with all bands and valleys, is 20.5 mₑ. At the edge's own wavevector, the next band of its spin lies 0.06 eV higher. Among the states within 0.1 eV of the edge, that vertical distance falls to zero.", "The gap of these bands, 0.79 eV, is well under HSE06's, 2.60, but HSE06 can overstate the gaps of such compounds, so either may be the nearer.", "The magnetic cell is twice as large as the crystal's primitive cell. That folds the bands, so the next band can be the same one, brought from another wavevector.", "The remaining notes are on the crystal's structure and ground state.", "The crystal's relaxation moved far from the starting structure.", "In its magnetic order, a distortion strains the crystal by up to 0.3%, which is averaged out in the structure that is given."], "on_the_method": {"known_error": "We have no test on magnets or on bands as narrow as its electrons' and holes', whose masses depend strongly on the functional and the U, and whose real carriers often hop as small polarons."}}, "run_times": {"this_property": ["r²SCAN+U single point with band energies, 8 runs (24 atoms, 108 k-points, spin-polarised): from 2.5 min (bands at 1 k-point) to 7.4 min (bands at 160 k-points) on 16 vCPUs (Intel Xeon), summing to 41 min.", "BoltzTraP2, band interpolation and Boltzmann transport (24 atoms, 16 bands, 387 irreducible k-points): 7 s on 4 vCPUs (Intel Xeon).", "Together these used 11 vCPU-hours."]}}